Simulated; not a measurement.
{"series": "Ions by the loss of F from SnH₃₋ₙFₙ, in the gas", "what_changes": "the number of H ligands that F replaces, n", "about": "These values are gathered from the members' own records, and the series may have further members that aren't given here. A pair of members is compared in the methods that have both. The methods disagree on it if two put it in opposite orders, each by more than any stated margin, and it's otherwise too close to tell if one is within that margin. Signs are counted likewise. A percentage is null where the mean size is within the margin. Agreement between methods doesn't show that they're right.", "quantities": [{"quantity": "the threshold at 0 K of dissociative attachment, with the electron on what is lost, in eV", "methods_and_checks": ["A threshold is the least energy that an electron has to bring for the parts at rest, with no barrier or resonance calculated, and a negative one means that the step gives out energy. Single points in PySCF, in a triple-zeta basis with diffuse functions (quadruple zeta for CCSD(T)), on ωB97X-D3(BJ) structures, with a shared spin–orbit shift and, unless the value is vertical, zero-point energy. A member may never have been made. Each ion has the lowest form that any start reached. Other isomers weren't searched for, and may lie lower. Thresholds of attachment aren't checked against measurements."], "members": [{"member": "e⁻ + SnH2F → SnH2 + F⁻", "ωB97M-V": 0.53, "PBE0-D3(BJ)": 0.62, "r²SCAN-D4": 0.78, "B2GP-PLYP-D3(BJ)": 0.48, "CCSD(T)": 0.51}, {"member": "e⁻ + SnHF2 → SnHF + F⁻", "ωB97M-V": 0.15, "PBE0-D3(BJ)": 0.25, "r²SCAN-D4": 0.42, "B2GP-PLYP-D3(BJ)": 0.08, "CCSD(T)": 0.14}, {"member": "e⁻ + SnF3 → SnF2 + F⁻", "ωB97M-V": -0.77, "PBE0-D3(BJ)": -0.66, "r²SCAN-D4": -0.5, "B2GP-PLYP-D3(BJ)": -0.88, "CCSD(T)": -0.78}], "agreement": {"margin": 0.05, "all methods": {"on_each_member's_sign": {"agree": 3, "disagree": 0}, "on_each_pair's_order": {"agree": 3, "disagree": 0}}, "PBE0-D3(BJ) against ωB97M-V": {"on_each_member's_sign": {"agree": 3, "disagree": 0}, "on_each_pair's_order": {"agree": 3, "disagree": 0}, "mean_difference": 0.1, "mean_absolute_difference_as_percent_of_the_mean_size": 20.7, "mean_absolute_difference_in_changes_between_members_as_percent_of_their_mean_size": 1.5}, "r²SCAN-D4 against ωB97M-V": {"on_each_member's_sign": {"agree": 3, "disagree": 0}, "on_each_pair's_order": {"agree": 3, "disagree": 0}, "mean_difference": 0.263, "mean_absolute_difference_as_percent_of_the_mean_size": 54.5, "mean_absolute_difference_in_changes_between_members_as_percent_of_their_mean_size": 1.5}, "B2GP-PLYP-D3(BJ) against ωB97M-V": {"on_each_member's_sign": {"agree": 3, "disagree": 0}, "on_each_pair's_order": {"agree": 3, "disagree": 0}, "mean_difference": -0.0767, "mean_absolute_difference_as_percent_of_the_mean_size": 15.9, "mean_absolute_difference_in_changes_between_members_as_percent_of_their_mean_size": 4.6}, "CCSD(T) against ωB97M-V": {"on_each_member's_sign": {"agree": 3, "disagree": 0}, "on_each_pair's_order": {"agree": 3, "disagree": 0}, "mean_difference": -0.0133, "mean_absolute_difference_as_percent_of_the_mean_size": 2.8, "mean_absolute_difference_in_changes_between_members_as_percent_of_their_mean_size": 0.8}}}, {"quantity": "the threshold at 0 K of dissociative ionisation, in eV", "methods_and_checks": ["A threshold is the least energy that an electron has to bring for the parts at rest, with no barrier or resonance calculated, and a negative one means that the step gives out energy. Single points in PySCF, in a triple-zeta basis with diffuse functions (quadruple zeta for CCSD(T)), on ωB97X-D3(BJ) structures, with a shared spin–orbit shift and, unless the value is vertical, zero-point energy. A member may never have been made. Each ion has the lowest form that any start reached. Other isomers weren't searched for, and may lie lower. The check that follows covers only the members that are marked as within it. On 16 measured thresholds of dissociative ionisation (of halomethanes, three hydrides and three carbonyls), ωB97M-V is off by a mean of 0.25 eV (2.1%), which passes the limit of 3% that was set beforehand, as do its trends."], "members": [{"member": "e⁻ + SnH2F → SnH2⁺ (as loosely held pieces) + F + 2 e⁻", "note": "SnH2⁺ has 2 stretched or broken Sn–H bonds (2.47 Å) and 1 new H–H contact at a bonding distance (0.76 Å). Without the long bonds, its pieces are Sn (Hirshfeld charge +0.86) and H2 (Hirshfeld charge +0.14). So this value isn't comparable with an intact ion's.", "ωB97M-V": 11.59, "PBE0-D3(BJ)": 11.59, "r²SCAN-D4": 11.88, "B2GP-PLYP-D3(BJ)": 11.45, "CCSD(T)": 11.6}, {"member": "e⁻ + SnHF2 → SnHF⁺ + F + 2 e⁻", "ωB97M-V": 12.85, "PBE0-D3(BJ)": 12.75, "r²SCAN-D4": 12.93, "B2GP-PLYP-D3(BJ)": 12.79, "CCSD(T)": 12.91}, {"member": "e⁻ + SnF3 → SnF2⁺ + F + 2 e⁻", "ωB97M-V": 13.62, "PBE0-D3(BJ)": 13.51, "r²SCAN-D4": 13.67, "B2GP-PLYP-D3(BJ)": 13.61, "CCSD(T)": 13.72}], "agreement": {"margin": 0.05, "all methods": {"on_each_member's_sign": {"agree": 3, "disagree": 0}, "on_each_pair's_order": {"agree": 3, "disagree": 0}}, "PBE0-D3(BJ) against ωB97M-V": {"on_each_member's_sign": {"agree": 3, "disagree": 0}, "on_each_pair's_order": {"agree": 3, "disagree": 0}, "mean_difference": -0.07, "mean_absolute_difference_as_percent_of_the_mean_size": 0.6, "mean_absolute_difference_in_changes_between_members_as_percent_of_their_mean_size": 5.4}, "r²SCAN-D4 against ωB97M-V": {"on_each_member's_sign": {"agree": 3, "disagree": 0}, "on_each_pair's_order": {"agree": 3, "disagree": 0}, "mean_difference": 0.14, "mean_absolute_difference_as_percent_of_the_mean_size": 1.1, "mean_absolute_difference_in_changes_between_members_as_percent_of_their_mean_size": 11.8}, "B2GP-PLYP-D3(BJ) against ωB97M-V": {"on_each_member's_sign": {"agree": 3, "disagree": 0}, "on_each_pair's_order": {"agree": 3, "disagree": 0}, "mean_difference": -0.07, "mean_absolute_difference_as_percent_of_the_mean_size": 0.6, "mean_absolute_difference_in_changes_between_members_as_percent_of_their_mean_size": 6.4}, "CCSD(T) against ωB97M-V": {"on_each_member's_sign": {"agree": 3, "disagree": 0}, "on_each_pair's_order": {"agree": 3, "disagree": 0}, "mean_difference": 0.0567, "mean_absolute_difference_as_percent_of_the_mean_size": 0.4, "mean_absolute_difference_in_changes_between_members_as_percent_of_their_mean_size": 4.4}}}, {"quantity": "the threshold at 0 K of dissociative attachment, with the electron on what remains, in eV", "methods_and_checks": ["A threshold is the least energy that an electron has to bring for the parts at rest, with no barrier or resonance calculated, and a negative one means that the step gives out energy. Single points in PySCF, in a triple-zeta basis with diffuse functions (quadruple zeta for CCSD(T)), on ωB97X-D3(BJ) structures, with a shared spin–orbit shift and, unless the value is vertical, zero-point energy. A member may never have been made. Each ion has the lowest form that any start reached. Other isomers weren't searched for, and may lie lower. Thresholds of attachment aren't checked against measurements."], "members": [{"member": "e⁻ + SnH2F → SnH2⁻ + F", "ωB97M-V": 2.73, "PBE0-D3(BJ)": 2.61, "r²SCAN-D4": 2.72, "B2GP-PLYP-D3(BJ)": 2.72, "CCSD(T)": 2.68}, {"member": "e⁻ + SnHF2 → SnHF⁻ + F", "ωB97M-V": 2.35, "PBE0-D3(BJ)": 2.27, "r²SCAN-D4": 2.43, "B2GP-PLYP-D3(BJ)": 2.33, "CCSD(T)": 2.34}, {"member": "e⁻ + SnF3 → SnF2⁻ + F", "ωB97M-V": 1.5, "PBE0-D3(BJ)": 1.44, "r²SCAN-D4": 1.63, "B2GP-PLYP-D3(BJ)": 1.43, "CCSD(T)": 1.51}], "agreement": {"margin": 0.05, "all methods": {"on_each_member's_sign": {"agree": 3, "disagree": 0}, "on_each_pair's_order": {"agree": 3, "disagree": 0}}, "PBE0-D3(BJ) against ωB97M-V": {"on_each_member's_sign": {"agree": 3, "disagree": 0}, "on_each_pair's_order": {"agree": 3, "disagree": 0}, "mean_difference": -0.0867, "mean_absolute_difference_as_percent_of_the_mean_size": 4.0, "mean_absolute_difference_in_changes_between_members_as_percent_of_their_mean_size": 4.9}, "r²SCAN-D4 against ωB97M-V": {"on_each_member's_sign": {"agree": 3, "disagree": 0}, "on_each_pair's_order": {"agree": 3, "disagree": 0}, "mean_difference": 0.0667, "mean_absolute_difference_as_percent_of_the_mean_size": 3.3, "mean_absolute_difference_in_changes_between_members_as_percent_of_their_mean_size": 11.4}, "B2GP-PLYP-D3(BJ) against ωB97M-V": {"on_each_member's_sign": {"agree": 3, "disagree": 0}, "on_each_pair's_order": {"agree": 3, "disagree": 0}, "mean_difference": -0.0333, "mean_absolute_difference_as_percent_of_the_mean_size": 1.5, "mean_absolute_difference_in_changes_between_members_as_percent_of_their_mean_size": 4.9}, "CCSD(T) against ωB97M-V": {"on_each_member's_sign": {"agree": 3, "disagree": 0}, "on_each_pair's_order": {"agree": 3, "disagree": 0}, "mean_difference": -0.0167, "mean_absolute_difference_as_percent_of_the_mean_size": 1.1, "mean_absolute_difference_in_changes_between_members_as_percent_of_their_mean_size": 4.9}}}]}